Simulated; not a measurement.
{"series": "On bare rutile SnO₂(110), one Sn atom takes one acac after another", "what_changes": "their number", "about": "These values are gathered from the members' own records, and the series may have further members that aren't given here. A pair of members is compared in the methods that have both. The methods disagree on it if two put it in opposite orders, each by more than any stated margin, and it's otherwise too close to tell if one is within that margin. Signs are counted likewise. A percentage is null where the mean size is within the margin. Agreement between methods doesn't show that they're right.", "quantities": [{"quantity": "the energy to take up the last ligand from its acid, in eV", "methods_and_checks": ["A model of a step in thermal atomic layer etching. Materials and reagents are varied systematically, so this pair needn't be a known or workable etch. Each value is the energy of its equation's right side less the left, so a large positive one is a very unfavourable step. What isn't in square brackets is a gas. Each gas is the one written molecule, though some would condense or form dimers, as those of Al and Ga do strongly. Plane-wave PAW DFT, with no zero-point terms. Learned potentials proposed the structures, r²SCAN+rVV10 converged them, and any other method is a single point on those. RPBE has no dispersion term, so can put a state that dispersion binds, as it does a large adsorbed molecule, far too high. This sort missed our check against whether acetylacetone etches oxide powders continuously, a little or not at all, which tests only an order. Over 9 cases, the energy of an atom's whole removal from one flat face in r²SCAN+rVV10 put 7 of 20 like pairs (35%) in the measured order, where the mark was 75% and chance gives 50%. So these energies alone don't tell which oxides an acid etches. No other acid was tested. Split afterwards, 4 of 6 pairs of one valence were right, but only 3 of the other 14. The likely reason is that these energies lack the entropy of the gas that is used up, and so favour a metal that takes more ligands. With two or more ligands on the atom, one search alone can miss a far lower form. "], "members": [{"member": "1", "note": "[surface] + Hacac → [Sn with 1 acac, 1 H]. acac is acetylacetonate. Its own record lists a doubt.", "r²SCAN+rVV10": -3.22, "HSE06-D3(BJ)": -3.16, "rev-vdW-DF2": -2.56, "RPBE": -1.09, "ωB97M-V": -3.46}, {"member": "2", "note": "[Sn with 1 acac, 1 H] + Hacac → [Sn with 2 acac, 2 H]. With 2 acac, 1 proton lies under the surface, and no way there was calculated. So that state's energy isn't that of binding on top. acac is acetylacetonate. By a learned potential, the surface with 2 acac on its Sn atom and 2 H on its O atoms is metastable by about 2.6 eV. Its own record lists a doubt.", "r²SCAN+rVV10": -0.22, "HSE06-D3(BJ)": 0.03, "rev-vdW-DF2": -0.15, "RPBE": 1.07}, {"member": "3", "note": "[Sn with 2 acac, 2 H] + Hacac → [Sn with 3 acac, 3 H]. With 2 acac, 1 proton lies under the surface, and no way there was calculated. So that state's energy isn't that of binding on top. With 3 acac, the Sn atom has moved 6.6 Å from its site, and is already partly removed. acac is acetylacetonate. By a learned potential, the surface with 2 acac on its Sn atom and 2 H on its O atoms is metastable by about 2.6 eV. Its own record lists a doubt.", "r²SCAN+rVV10": -1.0, "HSE06-D3(BJ)": -1.02, "rev-vdW-DF2": -0.7, "RPBE": 0.22}, {"member": "4", "note": "[Sn with 3 acac, 3 H] + Hacac → [Sn with 4 acac, 4 H]. With 3 acac, the Sn atom has moved 6.6 Å from its site, and is already partly removed. With 4 acac, the Sn atom has moved 6.6 Å from its site, and is already partly removed. acac is acetylacetonate. By a learned potential, the surface with 3 acac on its Sn atom and 3 H on its O atoms is metastable by about 1.9 eV. Its own record lists a doubt.", "r²SCAN+rVV10": -2.07, "HSE06-D3(BJ)": -1.9, "rev-vdW-DF2": -1.48, "RPBE": 0.9, "ωB97M-V": -2.29}], "agreement": {"margin": 0.03, "all methods but RPBE": {"on_each_member's_sign": {"agree": 3, "disagree": 0, "too_close_to_tell": 1}, "on_each_pair's_order": {"agree": 6, "disagree": 0}}, "all methods": {"on_each_member's_sign": {"agree": 1, "disagree": 3}, "on_each_pair's_order": {"agree": 5, "disagree": 1}}, "HSE06-D3(BJ) against r²SCAN+rVV10": {"on_each_member's_sign": {"agree": 3, "disagree": 0, "too_close_to_tell": 1}, "on_each_pair's_order": {"agree": 6, "disagree": 0}, "mean_difference": 0.115, "mean_absolute_difference_as_percent_of_the_mean_size": 7.7, "mean_absolute_difference_in_changes_between_members_as_percent_of_their_mean_size": 9.1}, "rev-vdW-DF2 against r²SCAN+rVV10": {"on_each_member's_sign": {"agree": 4, "disagree": 0}, "on_each_pair's_order": {"agree": 6, "disagree": 0}, "mean_difference": 0.405, "mean_absolute_difference_as_percent_of_the_mean_size": 24.9, "mean_absolute_difference_in_changes_between_members_as_percent_of_their_mean_size": 20.5}, "ωB97M-V against r²SCAN+rVV10": {"on_each_member's_sign": {"agree": 2, "disagree": 0}, "on_each_pair's_order": {"agree": 1, "disagree": 0}, "mean_difference": -0.23, "mean_absolute_difference_as_percent_of_the_mean_size": 8.7, "mean_absolute_difference_in_changes_between_members_as_percent_of_their_mean_size": 1.7}, "RPBE against r²SCAN+rVV10": {"on_each_member's_sign": {"agree": 1, "disagree": 3}, "on_each_pair's_order": {"agree": 5, "disagree": 1}, "mean_difference": 1.9, "mean_absolute_difference_as_percent_of_the_mean_size": 116.9, "mean_absolute_difference_in_changes_between_members_as_percent_of_their_mean_size": 60.5}}}]}